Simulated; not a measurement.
{"film": "amorphous Ga₂O₃", "defect": "two H in an oxygen vacancy", "method": "Plane-wave PAW DFT in VASP 6.6.1, with the potentials In_d, Ga_d_GW, Zn, O and H, at 450 eV, in a periodic amorphous cell of about 72 metal atoms, made self-consistent at the one k-point (¼, ¼, ¼). Each run begins with a rough one in PBEsol, which in a charged cell gives a BRMIX warning, as it starts from neutral atoms. Every run is a single point at a structure that r²SCAN relaxed in our DFT code, in a cell that a learned potential had quenched. A defect's structure is a minimum from a search about one site. It needn't be the lowest there, nor its charge the stable one. The cell has one defect for about 100 O, and a uniform background cancels any charge. Its O are matched to the perfect film's by the least movement, which also names any vacant site, and a distance from the defect is from the nearest of that site and its H. r²SCAN and LAK are meta-GGAs, and HSE06 is a screened hybrid. A quadrupole coupling, as NMR sees it, is C_Q = eQV_zz/h, where V_zz is the largest principal value in size of the electric field gradient at the nucleus, with the atoms at rest and no spin. η is that tensor's asymmetry, from 0 to 1, and near 1 the sign of C_Q means little. Q is 2.85783 for ²H, −25.58 for ¹⁷O, 772 for ¹¹⁵In, 107 for ⁷¹Ga and 122 for ⁶⁷Zn, in mb (Pyykkö, Mol. Phys. 116, 1328, 2018), the last good to 8%. The cores are frozen, so their polarisation is left out. The atoms described are any H, any hydroxyl's O, the nearest metal to any H on metal and, where electrons are trapped, the nearby metal or pair of metals whose spheres gain most s electrons in r²SCAN. Beside an H, those must also match the metals that hold the electrons in our DFT code. If that leaves no O or no metal, the most changed one is added, which is that within 4 Å whose 1s level the defect moves most, up or down. In, Ga and Zn count as bonded to O within 2.65, 2.35 and 2.5 Å, and to H within 2.45, 2.2 and 2.25, and H to O within 1.3.", "film's_making": "The film is modelled by 8 cubic, periodic and stoichiometric cells of 180 atoms, with no surface and no hydrogen of their own. A learned potential cooled each from a melt, at 10 K/ps from 1,900 to 700 K, at no pressure. r²SCAN relaxed the cells to zero pressure, though a cube keeps a shear stress of about 1 GPa, and aged them: it put a vacancy (neutral, and +2) or a proton at each O, or a hydride beside each metal atom, relaxed, undid that and relaxed again, and kept any form that was over 0.04 eV lower with no O–O or metal–metal bond. A wider search can still find lower ones. A sputtered or ALD film isn't made so, and its structure may differ.", "known_errors": "Against PySCF's r²SCAN with all electrons in 11 small molecules, the gradients at In, Ga and Zn were on average 10 to 12% too small with the usual potentials, and 2 to 4% with semicore ones, which free the next s and p shells. With either they were about 4% too small at O, and 3% too large at H. In four cells of amorphous InGaZnO₄, semicore potentials raised In's by 10%, Ga's by 9% and Zn's by 4%. No value here is corrected for that. In five defects' cells with the usual potentials, a cutoff of 600 eV or four k-points moved an element's in r²SCAN by under 1% on average. No larger cell was tried, and no second code has repeated a film.", "lab_check": "Against seven measured couplings of Zn, Ga and O in crystalline oxides and hydroxides, r²SCAN's median miss was 20%, which misses our bar of 15%, LAK's 20% and HSE06's 18%. r²SCAN's were 20 to 26% too small at three Ga, 43% at the one Zn, and up to 17% too large at three O. With semicore potentials, which we tried afterwards, its median miss was 18%. We found none at In or H, or in a film.", "series": "Quadrupole couplings: pairs of H in oxygen vacancies in amorphous Ga₂O₃", "cell": {"name": "cell 7, site 179", "atoms_with_no_defect": "Ga72 O108", "side_Å": 12.8, "film's_density_g/cm³": 5.26}, "charge": "0", "hydrogen_is": "two H on metals", "metals_about_the_vacant_site_in_the_perfect_film": "Ga3", "atoms_within_4_Å_of_the_defect_or_described_below,_by_their_numbers_in_this_cell,_xyz_in_Å": "the vacant site: 0.34 -0.79 -0.35; H 179: 0.00 0.00 0.00; H 180: 0.92 -1.74 -1.11; Ga 0: -0.52 -2.32 -1.36; Ga 48: 1.36 0.73 -0.62; Ga 65: -0.19 -1.09 1.35; Ga 59: 2.78 -1.98 0.38; O 114: -0.81 -1.03 -2.86; O 152: -0.95 -2.67 0.87; O 99: 1.51 -1.18 1.94; O 95: 1.62 -3.49 0.72; O 90: 2.90 -0.11 -0.02; O 133: -0.24 -4.15 -1.25; O 169: -1.36 -0.09 2.31; O 130: 1.24 2.37 0.29; O 167: -0.49 2.03 -1.74; O 137: -2.61 0.76 -0.49; O 117: 3.52 -2.73 -1.26; O 110: 1.90 0.60 -2.41; Ga 54: 0.68 -0.19 -3.50; O 123: -2.33 -1.93 -1.08; Ga 38: -2.94 0.68 1.34; O 72: 1.50 -1.54 -4.37; Ga 39: 1.16 -4.90 -2.15; Ga 24: -0.03 -4.44 0.82; O 96: 0.95 1.61 2.94; Ga 5: -2.35 2.33 -1.54; Ga 69: -3.11 -0.46 -1.91; Ga 36: 1.73 -0.02 3.34; Ga 25: 0.66 3.58 -0.99; Ga 52: -0.89 1.50 3.38; O 77: 1.79 -4.33 -3.79; O 150: -0.94 -3.61 -3.92; Ga 46: -2.90 -2.69 0.55; Ga 40: 4.61 -1.94 -2.53; O 127: -2.29 2.23 2.36; Ga 47: 2.07 2.83 1.92", "nuclei": [{"nucleus": "²H of atom 179", "is": "an H on metal", "neighbours_(and_how_many_O_each_metal_has)": "Ga at 1.66 Å (3 O), Ga at 1.75 Å (3 O); nearest O at 2.68 and 2.69 Å; H at 2.26 Å", "C_Q_MHz": {"r²SCAN": 0.078, "LAK": 0.081, "HSE06": 0.081}, "η": {"r²SCAN": 0.2, "LAK": 0.2, "HSE06": 0.2}}, {"nucleus": "²H of atom 180", "is": "an H on metal", "neighbours_(and_how_many_O_each_metal_has)": "Ga at 1.58 Å (4 O); nearest O at 2.57 and 2.62 Å; H at 2.26 Å", "C_Q_MHz": {"r²SCAN": 0.072, "LAK": 0.075, "HSE06": 0.073}, "η": {"r²SCAN": 0.06, "LAK": 0.06, "HSE06": 0.05}}, {"nucleus": "¹⁷O of atom 99", "is": "the most changed O within 4 Å", "neighbours_(and_how_many_O_each_metal_has)": "Ga at 1.80 Å (3 O), Ga at 1.83 Å (4 O), Ga at 2.17 Å (5 O)", "from_the_defect_Å": 2.6, "in_the_perfect_film": "Ga at 1.81 Å (4 O), Ga at 1.84 Å (4 O), Ga at 2.16 Å (5 O)", "moved_from_there_Å": 0.21, "in_the_perfect_film_in_r²SCAN": {"C_Q_MHz": 5.68, "η": 0.2}, "C_Q_MHz": {"r²SCAN": 5.81, "LAK": 5.47, "HSE06": 5.97}, "η": {"r²SCAN": 0.27, "LAK": 0.28, "HSE06": 0.27}}, {"nucleus": "⁷¹Ga of atom 48", "is": "the nearest metal to an H on metal", "neighbours": "O at 1.85, 1.88 and 1.88 Å; H at 1.66 Å; nearest metal Ga at 2.97 Å", "from_the_defect_Å": 1.66, "in_the_perfect_film": "O at 1.84, 1.86, 1.87 and 1.89 Å; nearest metal Ga at 2.99 Å", "moved_from_there_Å": 0.14, "in_the_perfect_film_in_r²SCAN": {"C_Q_MHz": -5.3, "η": 0.54}, "C_Q_MHz": {"r²SCAN": -13.8, "LAK": -13.8, "HSE06": -14.1}, "η": {"r²SCAN": 0.61, "LAK": 0.61, "HSE06": 0.64}}, {"nucleus": "⁷¹Ga of atom 0", "is": "the nearest metal to an H on metal", "neighbours": "O at 1.85, 1.87, 2.00 and 2.30 Å; H at 1.58 Å; nearest metal Ga at 3.00 Å", "from_the_defect_Å": 1.58, "in_the_perfect_film": "O at 1.82, 1.84, 1.86 and 1.90 Å; nearest metal Ga at 2.90 Å", "moved_from_there_Å": 0.25, "in_the_perfect_film_in_r²SCAN": {"C_Q_MHz": 20.1, "η": 0.72}, "C_Q_MHz": {"r²SCAN": 38.5, "LAK": 38.8, "HSE06": 39.4}, "η": {"r²SCAN": 0.5, "LAK": 0.5, "HSE06": 0.49}}], "other_atoms_within_4_Å": {"columns": "the atom (and its neighbours), its distance from the defect in Å, C_Q in MHz in the perfect film in r²SCAN, the same here in r²SCAN, LAK and HSE06, and η here in r²SCAN", "rows": ["Ga 65 (3 O and 1 H, was 4 O) 1.75 20.3 26.0 26.1 27.7 0.35", "Ga 59 (5 O) 2.39 -20.1 -17.2 -17.4 -17.9 0.35", "O 114 (Ga3) 2.57 4.39 3.26 3.07 3.39 0.29", "O 152 (Ga4, was Ga3) 2.59 4.45 -4.05 -3.87 -4.16 0.87", "O 95 (Ga3) 2.62 5.06 5.21 4.97 5.38 0.61", "O 90 (Ga3) 2.67 6.67 7.26 6.92 7.42 0.44", "O 133 (Ga3) 2.67 5.85 4.85 4.58 5.00 0.55", "O 169 (Ga3) 2.68 5.02 4.56 4.26 4.73 0.38", "O 130 (Ga3) 2.69 6.27 6.31 5.93 6.50 0.37", "O 167 (Ga3) 2.72 3.20 3.12 3.01 3.18 0.57", "O 137 (Ga3) 2.76 5.73 5.68 5.39 5.81 0.51", "O 117 (Ga3) 2.78 5.06 5.36 5.02 5.56 0.41", "O 110 (Ga3) 2.86 6.27 6.67 6.32 6.87 0.36", "Ga 54 (4 O) 2.87 13.5 13.5 13.4 13.7 0.44", "O 123 (Ga3) 2.99 5.71 5.53 5.20 5.73 0.15", "Ga 38 (5 O) 3.30 -11.3 -11.7 -11.6 -12.1 0.57", "O 72 (Ga3) 3.32 5.31 5.39 4.98 5.61 0.16", "Ga 39 (4 O) 3.33 -14.3 -14.7 -14.7 -15.4 0.47", "Ga 24 (6 O) 3.44 18.4 15.4 15.7 15.8 0.76", "O 96 (Ga3) 3.49 7.38 7.34 6.95 7.51 0.33", "Ga 5 (5 O) 3.65 18.9 18.1 18.3 18.7 0.96", "Ga 69 (5 O) 3.68 19.6 20.4 20.7 21.0 0.52", "Ga 36 (4 O) 3.76 15.6 16.5 16.5 17.1 0.38", "Ga 25 (5 O) 3.78 -15.0 -15.7 -15.8 -16.1 0.76", "Ga 52 (5 O) 3.80 13.3 10.8 10.8 11.2 0.15", "O 77 (Ga3) 3.82 5.86 5.95 5.59 6.14 0.36", "O 150 (Ga3) 3.85 4.82 4.56 4.36 4.64 0.53", "Ga 46 (5 O) 3.86 -27.1 -28.0 -28.2 -28.9 0.38", "Ga 40 (4 O) 3.96 10.7 -8.5 -8.7 -9.1 0.98", "O 127 (Ga3) 3.98 4.43 4.43 4.05 4.69 0.86", "Ga 47 (4 O) 4.00 13.9 13.6 13.7 14.3 0.86"]}, "run_times": ["r²SCAN ground state, with core levels and field gradients, in VASP, 2 runs (180 to 181 atoms): 668 to 1,113 s each on 16 vCPUs (AMD EPYC).", "LAK ground state, with core levels and field gradients, in VASP (181 atoms): 908 s on 16 vCPUs (AMD EPYC).", "HSE06 ground state, with core levels and field gradients, in VASP (181 atoms): 3,995 s on 16 vCPUs (AMD EPYC)."]}